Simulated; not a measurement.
{"formula": "AgBi2SbS6", "space_group": "R3", "property": "Mössbauer parameters", "of": {"nucleus": "121Sb"}, "method": {"name": "r²SCAN+rVV10", "program": "dft", "known_error": "In our tests its isomer shifts missed 16 measured ones by 0.5 mm/s on average, and its quadrupole couplings missed 83 measured ones of various elements, three of them Sb's, by 10% in the median."}, "notes": ["The parameters are for atoms at rest. Velocities are for the γ ray of 37.13 keV. The coupling is eQVzz, for the ground level's tabulated quadrupole moment Q of −543 mb (Stone, IAEA, INDC(NDS)-0833, 2021).", "The isomer shift is against InSb, from the density at the nucleus by a straight line that is fitted to the measured shifts of 16 sites. In our tests that line put InSb itself at +0.47 mm/s, and not at zero. How well it ranks similar crystals hasn't been tested.", "Spin–orbit coupling is left out, which can move the gradients at and beside Bi and Sb. In our tests it moved some heavy elements' by next to nothing, and Bi's in Bi₂Se₃ by over half.", "The remaining notes are on the crystal's structure and ground state.", "r²SCAN+rVV10 puts Cu's and Ag's filled d levels too high, so such a compound's gap is typically 0.6 to 1.1 eV too narrow, and can close."], "values": {"sites": {"Sb": {"isomer_shift_mm_per_s": 2.28, "quadrupole_coupling_mm_per_s": 0.08, "Vzz_1e21_V_per_m2": -0.193, "asymmetry": 0, "Vzz_axis": "along c"}}}, "structure": {"cell": {"a": 6.931, "c": 17.429}, "sites": [["Ag", "3a", 0, 0, 0], ["Bi", "3a", 0, 0, 0.2288], ["Bi", "3a", 0, 0, 0.7499], ["Sb", "3a", 0, 0, 0.4355], ["S", "9b", 0.0057, 0.4038, 0.1815], ["S", "9b", 0.0588, 0.6799, 0.0072]], "relaxed_in": "r²SCAN+rVV10", "starting_structure": "a calculated one from the Alexandria database"}, "ground_state": {"method": "r²SCAN+rVV10", "program": "dft", "energy_above_hull_meV_per_atom": 69, "magnetic_order": "none"}, "notes_on_the_results": {"notes": ["By Löwdin's projections, Sb's valence shell holds 1.41 s and 2.46 p electrons, of which the p orbital along the axis of Vzz holds 0.81 electrons, and the two across it 0.82 each on average. These counts move charge from anions to cations, so they compare only between sites with like neighbours, and to about 0.03 electron. In our tests an imbalance of under 0.2 electron followed the gradient poorly. In a few test crystals an s electron was worth about −19 mm/s of shift, and a p electron +1."]}, "run_times": {"this_property": ["r²SCAN+rVV10 single point with electric field gradients (10 atoms, 162 k-points): 28 s on 4 vCPUs (AMD EPYC).", "r²SCAN+rVV10 single point (10 atoms, 162 k-points): 35 s on 4 vCPUs (AMD EPYC).", "Together these used 4.2 vCPU-minutes."]}}